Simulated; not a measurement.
{"formula": "SrRh3Cu2", "space_group": "P6/mmm", "property": "magnetocrystalline anisotropy and orbital moments", "method": {"name": "r²SCAN with spin–orbit coupling, in the projected form, by second variation, summed by tetrahedra, without the spins' canting", "program": "dft", "known_error": "On 20 ferromagnetic metals in our tests, given their measured structures and orders, it had the measured easy direction for 16 and the anisotropy constant within a factor of two for 10, but another order can reverse its sign. r²SCAN has no unique form for spins that can tilt. On 60 random magnets with small cells, in the DFT code but with smearing, older PAW data and coarser k-meshes, the spin–orbit part in its multicollinear form, which we trust less, differed from the projected form's by a median of 21%, and had the other sign for 6."}, "notes": ["The anisotropy is for 0 K, and includes the dipolar energy. We haven't tested the orbital moments against measurements.", "The remaining notes are on the crystal's structure and ground state.", "r²SCAN can give a metal moments that are too large, or that the real one lacks, and can choose the wrong order."], "caution": "The crystal's structure or ground state is in some doubt; see the notes after the results.", "values": {"anisotropy_constant_MJ_per_m3": 0.071, "anisotropy_energy_meV_per_magnetic_atom": 0.015, "easy_axis": "c", "direction_is_clear_of_the_k_point_error": false, "orbital_moments_μB": {"spins along c": {"Rh": 0.056}, "spins along a": {"Rh": 0.071}}}, "structure": {"cell": {"a": 5.31, "c": 4.093}, "sites": [["Sr", "1a", 0, 0, 0], ["Rh", "3g", 0.5, 0, 0.5], ["Cu", "2c", "1/3", "2/3", 0]], "relaxed_in": "r²SCAN", "starting_structure": "a calculated one from the Alexandria database"}, "ground_state": {"method": "r²SCAN", "program": "dft", "energy_above_hull_meV_per_atom": 31, "magnetic_order": "antiferromagnetic"}, "notes_on_the_results": {"notes": ["In the calculated order, spins are parallel out to 2.65 Å, and opposed in all of the Rh–Rh pairs at 4.09 Å and in none at 4.60 Å. The real crystal's pattern can be another.", "Spin–orbit coupling is added to the collinear state by second variation. In r²SCAN the spin moments within atomic spheres are Rh ±0.53 μB.", "The easy axis comes out as c. Spins at right angles to it, along a, cost 0.0148 meV per magnetic atom more, so K = 0.071 MJ/m³, to within about 0.102 from the k-points and how they are summed. K is too near its error, so which direction is easier isn't settled.", "In meV per magnetic atom, the energy along a less that along c is made of −0.0230 from spin–orbit coupling in second variation with smearing, +0.0424 from removing the smearing and −0.0045 from the dipolar fields between the atoms (without a sample's shape). Half the change in each element's spin–orbit energy is Sr −0.0041, Rh −0.0303, Cu −0.0212. That splits what two elements cause together equally between them, and would add up to the first part if second order were exact. Here the shares add up to −0.0556, which is far from it, so they are at best a rough guide to which element causes the anisotropy.", "Orbital moments are means over a site's atoms, projected on orthogonalised (Löwdin) atomic orbitals, in second variation, and positive where parallel to the atom's spin.", "The dipolar part is summed over the spin density of the run without spin–orbit coupling. It leaves out each atom's field on itself, taking an atom to be all the points that lie nearest to it.", "In its projected form, r²SCAN sees the spin density only along the direction that is being tested, so a tilt of the spins away from that direction has no exchange field. Symmetry lets the spins cant when they lie along some of these directions. The projected form leaves out the energy of that canting, which can exceed the whole anisotropy, and reverse its sign.", "By the DFT code's own check, second variation's spin–orbit part may be off even in sign, through terms of higher order in the coupling or too coarse a k-mesh.", "The finest k-mesh has 6,615 points. The directions' energies are summed on it by tetrahedra, which have no smearing but converge more slowly with the k-mesh. The density, the spin and orbital moments and the elements' shares have a Gaussian smearing of 0.1 eV. The PAW data and the cutoff, of 495 eV, are the defaults of the DFT code.", "The remaining notes are on the crystal's structure and ground state.", "The ground state leaves out spin–orbit coupling, which is strong on Rh, and can change or remove the moments, and with them the order and any gap."]}, "run_times": {"this_property": ["r²SCAN single point (12 atoms, 245 k-points, spin-polarised): 53 s on 4 vCPUs (Intel Xeon).", "NumPy and SciPy, dipolar sum over the spin density: 12 s on 4 vCPUs (Intel Xeon).", "r²SCAN single point with force-theorem magnetic anisotropy, continued from the converged state, 2 runs (12 atoms, 245 k-points, spin-polarised): 7.9 min (1,960-point k-mesh for the non-self-consistent bands) and 15 min (6,615-point k-mesh for the non-self-consistent bands) on 4 vCPUs (Intel Xeon).", "Together these used 96 vCPU-minutes."]}}